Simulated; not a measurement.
{"stack_from_the_bottom_up": "NiAl(110) | 15 atomic planes of Ta-terminated rock-salt TaN(111) | NiAl(110)", "subject": "The electrical resistance and the adhesion of a thin crystalline layer between two conductors, as at the floor of a via in a chip's wiring.", "series": ["Conductors on both sides of 15 atomic planes of Ta-terminated rock-salt TaN(111) (what changes is the conductor, and with it the match of the lattices)", "Films of Ta-terminated rock-salt TaN(111) between two crystals of NiAl(110) (what changes is the film's thickness)"], "method": {"structure": "Plane-wave PAW r²SCAN in our DFT code, at 0 K, with a smooth cutoff centred on 510 eV and no spin–orbit coupling. The slab has 325 atoms and 93 Å², with vacuum beyond it and a dipole correction. Its crystals share one plane lattice, at which each bulk was relaxed along the normal. Each lead's outer planes keep that bulk's spacing, and the upper ones move as one block. The rest was relaxed with 10 k-points in the plane and 0.2 eV of Gaussian smearing, without spin.", "search": "The learned potentials PET-MAD-XS and PET-MAD proposed forms, in 1,080 relaxations and short anneals. Those varied each crystal's translation and twin, and the number of each lead's atoms at its face (by whole formula units), which come from or go to its bulk. The first, independent searches ended 0.00 and 0.02 J/m² over PET-MAD's lowest, and others went on from their forms, so a lower one may well exist. r²SCAN relaxed 5 forms, and the lowest that kept both leads' crystals whole is given. The faces, their terminations and orientation, and the repeat were chosen, and not searched. The interfaces were kept sharp, so mixing and reaction weren't tried. A separate search, which let N move, follows the structure.", "resistance": "Landauer transmission at zero bias between two semi-infinite perfect crystals, from plane-wave PAW DFT in our DFT code, in r²SCAN, PBEsol and LAK (the meta-GGA of Lebeda, Aschebrock and Kümmel), all on one structure. The junction's potential comes from a slab of 485 atoms, with about 15 Å or more of each crystal, k-points that span 38 Å or more, a Gaussian smearing of 0.1 eV and no search for lower electronic states. Each crystal's potential comes from a bulk run of its own. The plane waves fade out smoothly around 510 eV in r²SCAN, 480 eV in PBEsol and 570 eV in LAK. The conductance per area, G, is averaged over the electrons' energies at 300 K, with the atoms at rest, and is summed over 50 inequivalent k-points in r²SCAN, on a fixed mesh of 12×8. With G₁ and G₂ the perfect crystals' ballistic conductances, the specific resistance is 1/G − (1/G₁ + 1/G₂)/2, a formula that takes the arriving electrons' directions to be randomised. 1 fΩ m² is 10⁻¹⁵ Ω m².", "adhesion": "The work of adhesion parts two materials. A bare lead is left with a perfect, pure face, for which any atoms come from or go to its bulk, and a film stays on its other side. The stack has the same layers from both ends, so only its upper side was parted. Each half keeps the stack's plane lattice, and was shaken and relaxed by r²SCAN, with no search for reconstructions. The energies are single points with 20 k-points and 0.15 eV of smearing, extrapolated to none, each with a search for lower electronic states, which tries other magnetic orders in r²SCAN only. PBEsol and RPBE use r²SCAN's structures, scaled evenly to their own mean volume of the two leads."}, "checks_and_errors": {"resistance": "This method missed its lab check. On sharp joins of 27 pairs of elemental metals, the main method differed from the resistances measured in cold, mostly sputtered multilayers by a factor of 1.8 on average, with 16 too high, and several off by over threefold. A magnet counted by a quarter of the sum of its two spins' resistances. Without the 4 pairs that mix most in those samples the mean factor was 1.6. Where two pairs' measurements differ by over 75%, it ordered them rightly 83% of the time. Through a layer of h-BN it was many orders of magnitude under the one measurement, whose transferred sheet may not have been in clean contact. We found no usable measurement for a conducting liner, a residue or a compound's join. As a second code, SIESTA with TBtrans repeated 88 of our smaller junctions in PBEsol, on the same structures and by the same formula. Of those, 53 had a liner or residue, and 81 were drawn at random. It gave no result on 2 more. It hadn't finished 2 more. Our DFT code's whole resistance differed from SIESTA's by a median 1.9%, and by at most 17%.", "adhesion": "Works of adhesion missed our lab check, on 12 similar pairs, nearly all with Cu. Clean cells at 0 K differed from the measurements, most of which were made hot, by 99% of their size on average (10 too high).", "our_tests_of_these_stacks": "In 12 stacks, longer leads with refined k-points moved the resistance by under 4%, but by 9% through graphene. In eight, denser k-points moved the work by under 1%. Relaxing 4 Å more of each lead moved the work by up to 3%, and the resistance by up to 4% in six joins and by 5, 9 and 21% through three crystalline films. In 11 such stacks drawn at random, a search of twice the effort from another seed found a form over 0.01 J/m² lower once, by 0.08 J/m². The match matters more: Mo(001) | TiN(001) | Mo(001) had about three times the resistance and twice the adhesion with Mo[100] along TiN[110], atom for atom, as with their cube axes aligned, at 8:9 cells. ", "limits": "The film has no vacancies or grain boundaries, and its atoms are at rest, so it lacks a real film's own resistivity, and its resistance needn't rise with its thickness. A real liner is often amorphous, off its formula or oxidised. A small repeat has no widely spaced misfit dislocations, and fixes the crystals' orientation and strain. The given work keeps TaN's Ta face ideal, both in the stack and bare, though the bare face is only a local minimum. "}, "layers_in_r²SCAN": {"lower NiAl": {"crystal": "CsCl type", "surface_cells": 8, "principal_strains_in_the_plane_percent": [0.9, -1.2], "strain_along_the_normal_percent": 0.3}, "TaN": {"crystal": "rock salt", "surface_cells": 11, "principal_strains_in_the_plane_percent": [2.4, -1.9], "height_from_its_lowest_atom_to_its_highest_A": 18.31, "mean_and_largest_distance_of_an_atom_from_its_crystal's_site_A": [0.37, 0.78], "least_angle_between_its_closest_rows_of_metal_atoms_and_those_of_the_crystal_below_deg": 8}, "upper NiAl": {"crystal": "CsCl type", "surface_cells": 8, "principal_strains_in_the_plane_percent": [0.9, -1.2], "strain_along_the_normal_percent": 0.3, "least_angle_between_its_closest_rows_of_metal_atoms_and_those_of_the_crystal_below_deg": 8}, "atoms_added_to_the_lower_and_the_upper_lead's_perfect_face": [0, 0]}, "resistance": {"by_method": {"r²SCAN": {"specific_resistance_fOhm_m2": 3.36, "conductance_per_fOhm_m2": 0.2309, "perfect_crystal's_ballistic_conductance_per_fOhm_m2": 1.03, "percent_of_channels_reflected": 77.5, "change_in_the_resistance_on_every_other_k_point_percent": 1.4}, "PBEsol": {"specific_resistance_fOhm_m2": 3.25, "conductance_per_fOhm_m2": 0.2372, "perfect_crystal's_ballistic_conductance_per_fOhm_m2": 1.03, "percent_of_channels_reflected": 77.0, "change_in_the_resistance_on_every_other_k_point_percent": 0.8}, "LAK": {"specific_resistance_fOhm_m2": 3.44, "conductance_per_fOhm_m2": 0.2266, "perfect_crystal's_ballistic_conductance_per_fOhm_m2": 1.03, "percent_of_channels_reflected": 78.0, "change_in_the_resistance_on_every_other_k_point_percent": 0.7}}, "range_across_methods_as_percent_of_their_mean": 5.7, "what_it_adds_to_a_via_of_10_by_10_nm_in_r²SCAN_ohm": 33.6}, "adhesion": {"TaN | upper NiAl": {"work_of_adhesion_J_m2": {"r²SCAN": 4.05, "PBEsol": 4.2, "RPBE": 3.45}, "work_functions_of_the_parted_faces_in_r²SCAN_eV": {"lower half": 4.89, "upper half": 4.85}}}, "other_low_forms": [{"r²SCAN_energy_over_the_given_form_J_m2": 0.03, "r²SCAN_specific_resistance_fOhm_m2": 3.52}], "with_copper_for_comparison": {"Cu(111) | 15 atomic planes of Ta-terminated rock-salt TaN(111) | Cu(111)": {"specific_resistance_fOhm_m2": {"r²SCAN": 3.94, "PBEsol": 3.67, "LAK": 4.08}, "work_of_adhesion_J_m2": {"r²SCAN": 4.04, "PBEsol": 4.31, "RPBE": 3.33}, "notes": ["These values are for the TaN's ideal Ta face. The lowest form that we found with N moved out from beneath such a face (2 N at the lower face and 2 N at the upper face, where each plane has 9 sites) is 0.49 J/m² lower in r²SCAN (6% of the two interfaces' summed works). Its resistance in fΩ m² is 5.26 in r²SCAN, 4.79 in PBEsol and 5.41 in LAK. Parting that form where it has such N takes 2.99 and 3.05 J/m² in r²SCAN, counted to bare TaN that keeps the moved N, and not to the ideal bare face, which mostly lies higher. That form also has another number of atoms at a conductor's face."]}}, "bonds_and_charges_in_r²SCAN": {"lower NiAl | TaN": {"spacing_of_the_two_first_layers_A": 2.28, "their_ranges_of_heights_A": [0.69, 0.38], "pairs_of_the_two_materials": {"Al-N": {"shortest_A": 3.56}, "Al-Ta": {"shortest_A": 2.64, "within_3.19_A": {"per_nm2": 20.5, "mean_A": 2.87}}, "Ni-N": {"shortest_A": 3.44}, "Ni-Ta": {"shortest_A": 2.48, "within_3.3_A": {"per_nm2": 19.4, "mean_A": 2.76}}}, "atoms_at_the_interface": {"lower NiAl": {"Al": {"atoms": 8, "mean_bader_charge_e": 1.62}, "Ni": {"atoms": 8, "mean_bader_charge_e": -1.69}}, "TaN": {"Ta": {"atoms": 11, "mean_bader_charge_e": 1.02}}}}, "TaN | upper NiAl": {"spacing_of_the_two_first_layers_A": 2.28, "their_ranges_of_heights_A": [0.38, 0.69], "pairs_of_the_two_materials": {"N-Al": {"shortest_A": 3.57}, "N-Ni": {"shortest_A": 3.44}, "Ta-Al": {"shortest_A": 2.64, "within_3.19_A": {"per_nm2": 20.5, "mean_A": 2.87}}, "Ta-Ni": {"shortest_A": 2.48, "within_3.3_A": {"per_nm2": 19.4, "mean_A": 2.76}}}, "atoms_at_the_interface": {"TaN": {"Ta": {"atoms": 11, "mean_bader_charge_e": 1.02}}, "upper NiAl": {"Al": {"atoms": 8, "mean_bader_charge_e": 1.62}, "Ni": {"atoms": 8, "mean_bader_charge_e": -1.69}}}}, "the leads' deeper relaxed planes": {"lower NiAl": {"Al": {"atoms": 16, "mean_bader_charge_e": 1.91}, "Ni": {"atoms": 16, "mean_bader_charge_e": -1.96}}, "upper NiAl": {"Al": {"atoms": 16, "mean_bader_charge_e": 1.91}, "Ni": {"atoms": 16, "mean_bader_charge_e": -1.96}}}, "net_bader_charge_e_per_nm2": {"lower NiAl": -1.5, "TaN": 3.1, "upper NiAl": -1.5}}, "notes": ["These values are for the TaN's ideal Ta face. The lowest form that we found with N moved out from beneath such a face (3 N at the lower face and 2 N at the upper face, where each plane has 11 sites) is 0.28 J/m² lower in r²SCAN (3% of the two interfaces' summed works). Its resistance in fΩ m² is 3.76 in r²SCAN, 3.44 in PBEsol and 3.95 in LAK. Parting that form where it has such N takes 2.96 and 3.30 J/m² in r²SCAN, counted to bare TaN that keeps the moved N, and not to the ideal bare face, which mostly lies higher.", "The TaN is buckled or distorted, with its atoms 0.4 Å from its crystal's sites on average, and up to 0.8 Å."], "structure": {"about": "The relaxed slab. Its first 32 atoms and its next 32 are perfect crystal, which the lower and the upper lead continue.", "cell_A": [[8.1417, 0.0, 0.0], [0.1958, 11.368, 0.0], [0.0, 0.0, 52.0]], "atoms_A": [["Al", 2.207, 9.947, 8.53], ["Al", 6.278, 9.947, 8.53], ["Al", 2.158, 7.105, 8.53], ["Al", 6.229, 7.105, 8.53], ["Al", 2.109, 4.263, 8.53], ["Al", 6.18, 4.263, 8.53], ["Al", 2.06, 1.421, 8.53], ["Al", 6.131, 1.421, 8.53], ["Ni", 0.0, 0.0, 8.53], ["Ni", 4.071, 0.0, 8.53], ["Ni", 0.147, 8.526, 8.53], ["Ni", 4.218, 8.526, 8.53], ["Ni", 0.098, 5.684, 8.53], ["Ni", 4.169, 5.684, 8.53], ["Ni", 0.049, 2.842, 8.53], ["Ni", 4.12, 2.842, 8.53], ["Al", 0.171, 9.947, 6.5], ["Al", 4.242, 9.947, 6.5], ["Al", 0.122, 7.105, 6.5], ["Al", 4.193, 7.105, 6.5], ["Al", 0.073, 4.263, 6.5], ["Al", 4.144, 4.263, 6.5], ["Al", 0.024, 1.421, 6.5], ["Al", 4.095, 1.421, 6.5], ["Ni", 6.106, 0.0, 6.5], ["Ni", 2.035, 0.0, 6.5], ["Ni", 6.253, 8.526, 6.5], ["Ni", 2.182, 8.526, 6.5], ["Ni", 6.204, 5.684, 6.5], ["Ni", 2.133, 5.684, 6.5], ["Ni", 6.155, 2.842, 6.5], ["Ni", 2.084, 2.842, 6.5], ["Ni", 7.553, 7.043, 43.123], ["Ni", 3.482, 7.043, 43.123], ["Ni", 7.602, 9.885, 43.123], ["Ni", 3.531, 9.885, 43.123], ["Ni", 7.455, 1.359, 43.123], ["Ni", 3.384, 1.359, 43.123], ["Ni", 7.504, 4.201, 43.123], ["Ni", 3.433, 4.201, 43.123], ["Al", 5.542, 8.464, 43.123], ["Al", 1.471, 8.464, 43.123], ["Al", 5.591, 11.306, 43.123], ["Al", 1.52, 11.306, 43.123], ["Al", 5.444, 2.78, 43.123], ["Al", 1.373, 2.78, 43.123], ["Al", 5.493, 5.622, 43.123], ["Al", 1.422, 5.622, 43.123], ["Ni", 5.518, 7.043, 45.153], ["Ni", 1.447, 7.043, 45.153], ["Ni", 5.567, 9.885, 45.153], ["Ni", 1.496, 9.885, 45.153], ["Ni", 5.42, 1.359, 45.153], ["Ni", 1.349, 1.359, 45.153], ["Ni", 5.469, 4.201, 45.153], ["Ni", 1.398, 4.201, 45.153], ["Al", 3.507, 8.464, 45.153], ["Al", 7.578, 8.464, 45.153], ["Al", 3.556, 11.306, 45.153], ["Al", 7.627, 11.306, 45.153], ["Al", 3.409, 2.78, 45.153], ["Al", 7.48, 2.78, 45.153], ["Al", 3.458, 5.622, 45.153], ["Al", 7.529, 5.622, 45.153], ["Al", 8.14, 10.049, 14.647], ["Al", 4.272, 9.938, 14.723], ["Al", 0.196, 7.111, 14.659], ["Al", 4.293, 6.941, 14.603], ["Al", 0.243, 4.322, 14.573], ["Al", 4.105, 4.1, 14.449], ["Al", 8.151, 1.624, 14.503], ["Al", 3.922, 1.393, 14.653], ["Ni", 6.076, 0.321, 14.885], ["Ni", 1.85, 0.047, 14.705], ["Ni", 6.221, 8.362, 14.799], ["Ni", 2.233, 8.506, 14.783], ["Ni", 6.28, 5.539, 14.781], ["Ni", 2.299, 5.608, 14.63], ["Ni", 6.137, 2.951, 14.809], ["Ni", 2.068, 2.834, 14.196], ["Al", 6.249, 9.946, 12.69], ["Al", 2.19, 9.934, 12.676], ["Al", 6.238, 7.098, 12.647], ["Al", 2.166, 7.118, 12.632], ["Al", 6.193, 4.256, 12.611], ["Al", 2.119, 4.338, 12.442], ["Al", 6.108, 1.439, 12.651], ["Al", 2.035, 1.316, 12.474], ["Ni", 4.26, 11.338, 12.65], ["Ni", 8.304, 11.355, 12.596], ["Ni", 4.207, 8.535, 12.661], ["Ni", 0.143, 8.537, 12.641], ["Ni", 4.17, 5.684, 12.535], ["Ni", 8.229, 5.717, 12.576], ["Ni", 4.096, 2.779, 12.481], ["Ni", 0.078, 2.884, 12.479], ["Al", 4.244, 9.941, 10.592], ["Al", 8.299, 9.931, 10.576], ["Al", 4.193, 7.134, 10.566], ["Al", 8.253, 7.125, 10.573], ["Al", 4.152, 4.262, 10.524], ["Al", 8.203, 4.294, 10.523], ["Al", 4.101, 1.376, 10.536], ["Al", 8.152, 1.404, 10.537], ["Ni", 2.212, 11.309, 10.519], ["Ni", 6.311, 11.343, 10.596], ["Ni", 2.18, 8.541, 10.585], ["Ni", 6.244, 8.534, 10.566], ["Ni", 2.135, 5.742, 10.511], ["Ni", 6.176, 5.71, 10.578], ["Ni", 2.086, 2.825, 10.509], ["Ni", 6.161, 2.83, 10.595], ["Ta", 6.743, 6.996, 16.954], ["Ta", 1.462, 5.989, 16.932], ["Ta", 4.502, 5.02, 16.892], ["Ta", 7.337, 3.918, 17.008], ["Ta", 2.295, 2.878, 16.67], ["Ta", 5.187, 1.835, 17.049], ["Ta", 0.086, 0.577, 16.923], ["Ta", 3.16, 11.117, 17.023], ["Ta", 6.162, 10.034, 16.882], ["Ta", 0.858, 8.963, 16.963], ["Ta", 3.806, 8.102, 16.966], ["N", 6.128, 5.393, 18.294], ["N", 1.087, 4.12, 18.03], ["N", 3.863, 3.341, 18.187], ["N", 7.093, 2.063, 18.012], ["N", 1.653, 1.351, 18.155], ["N", 4.957, 11.327, 18.154], ["N", 7.715, 10.411, 18.307], ["N", 2.602, 9.371, 18.204], ["N", 5.577, 8.352, 18.178], ["N", 0.289, 7.419, 18.353], ["N", 3.251, 6.28, 18.135], ["Ta", 4.875, 6.761, 19.552], ["Ta", 8.035, 5.573, 19.365], ["Ta", 2.573, 4.665, 19.5], ["Ta", 5.758, 3.527, 19.331], ["Ta", 0.386, 2.633, 19.493], ["Ta", 3.493, 1.478, 19.264], ["Ta", 6.306, 0.644, 19.449], ["Ta", 1.43, 10.83, 19.273], ["Ta", 4.387, 9.67, 19.474], ["Ta", 7.095, 8.782, 19.666], ["Ta", 2.197, 7.653, 19.472], ["N", 4.494, 4.863, 20.561], ["N", 7.267, 4.141, 20.799], ["N", 2.289, 2.769, 20.559], ["N", 5.046, 1.956, 20.779], ["N", 8.144, 0.746, 20.555], ["N", 3.088, 11.231, 20.666], ["N", 5.968, 10.365, 20.823], ["N", 0.866, 9.125, 20.644], ["N", 3.604, 8.318, 20.954], ["N", 6.785, 6.88, 20.621], ["N", 1.403, 6.182, 20.842], ["Ta", 3.327, 6.403, 21.93], ["Ta", 6.016, 5.458, 22.069], ["Ta", 1.052, 4.29, 21.92], ["Ta", 3.757, 3.453, 22.035], ["Ta", 6.999, 2.255, 21.827], ["Ta", 1.535, 1.252, 22.004], ["Ta", 4.462, 0.251, 22.167], ["Ta", 7.859, 10.531, 22.007], ["Ta", 2.379, 9.677, 22.13], ["Ta", 5.55, 8.461, 21.94], ["Ta", 8.255, 7.526, 22.097], ["N", 2.565, 4.963, 23.354], ["N", 5.677, 3.556, 23.058], ["N", 0.321, 2.742, 23.36], ["N", 3.331, 1.687, 23.251], ["N", 6.321, 0.623, 23.186], ["N", 1.135, 11.19, 23.525], ["N", 4.298, 9.759, 23.188], ["N", 7.034, 9.076, 23.415], ["N", 2.003, 7.754, 23.171], ["N", 4.812, 6.993, 23.41], ["N", 7.942, 5.635, 23.134], ["Ta", 1.286, 6.259, 24.642], ["Ta", 4.476, 5.083, 24.441], ["Ta", 7.109, 4.209, 24.557], ["Ta", 2.181, 3.099, 24.377], ["Ta", 5.106, 2.06, 24.549], ["Ta", 7.789, 1.123, 24.726], ["Ta", 3.069, 11.304, 24.496], ["Ta", 5.772, 10.438, 24.62], ["Ta", 0.803, 9.288, 24.449], ["Ta", 3.517, 8.352, 24.62], ["Ta", 6.718, 7.18, 24.472], ["N", 0.881, 4.382, 25.645], ["N", 3.775, 3.52, 25.827], ["N", 6.669, 2.657, 26.008], ["N", 1.584, 1.394, 25.72], ["N", 4.328, 0.591, 25.994], ["N", 7.652, 10.585, 25.748], ["N", 2.309, 9.862, 25.951], ["N", 5.437, 8.546, 25.702], ["N", 8.235, 7.823, 25.905], ["N", 3.222, 6.449, 25.658], ["N", 5.966, 5.646, 25.933], ["Ta", 7.903, 5.917, 26.927], ["Ta", 2.444, 4.981, 27.103], ["Ta", 5.369, 3.941, 27.275], ["Ta", 0.441, 2.83, 27.096], ["Ta", 3.073, 1.956, 27.211], ["Ta", 6.264, 0.78, 27.011], ["Ta", 1.028, 11.227, 27.181], ["Ta", 4.229, 10.055, 27.032], ["Ta", 6.944, 9.119, 27.204], ["Ta", 1.974, 7.97, 27.033], ["Ta", 4.677, 7.103, 27.157], ["N", 7.229, 4.297, 28.293], ["N", 1.874, 3.483, 28.594], ["N", 4.985, 2.077, 28.299], ["N", 7.75, 1.404, 28.519], ["N", 2.738, 0.047, 28.243], ["N", 5.743, 10.653, 28.481], ["N", 0.712, 9.332, 28.237], ["N", 3.448, 8.648, 28.464], ["N", 6.611, 7.218, 28.128], ["N", 1.229, 6.417, 28.467], ["N", 4.219, 5.353, 28.402], ["Ta", 6.015, 5.788, 29.649], ["Ta", 0.551, 4.784, 29.826], ["Ta", 3.793, 3.587, 29.618], ["Ta", 6.499, 2.749, 29.732], ["Ta", 1.534, 1.581, 29.584], ["Ta", 4.223, 0.637, 29.723], ["Ta", 7.633, 10.881, 29.555], ["Ta", 2.196, 9.946, 29.713], ["Ta", 5.367, 8.73, 29.522], ["Ta", 8.029, 7.877, 29.646], ["Ta", 3.088, 6.789, 29.485], ["N", 5.262, 4.27, 31.094], ["N", 0.284, 2.898, 30.854], ["N", 3.057, 2.176, 31.092], ["N", 6.148, 0.857, 30.811], ["N", 0.766, 0.159, 31.031], ["N", 4.142, 10.089, 30.7], ["N", 6.88, 9.282, 31.008], ["N", 1.778, 8.042, 30.831], ["N", 4.658, 7.176, 30.987], ["N", 7.548, 6.294, 31.097], ["N", 2.504, 5.084, 30.875], ["Ta", 4.059, 5.562, 32.39], ["Ta", 7.165, 4.406, 32.16], ["Ta", 1.792, 3.512, 32.322], ["Ta", 4.977, 2.375, 32.152], ["Ta", 7.657, 1.466, 32.288], ["Ta", 2.676, 0.278, 32.101], ["Ta", 5.55, 10.754, 32.18], ["Ta", 0.651, 9.625, 31.986], ["Ta", 3.36, 8.737, 32.179], ["Ta", 6.316, 7.576, 32.38], ["Ta", 1.244, 6.395, 32.205], ["N", 3.687, 3.698, 33.466], ["N", 6.464, 2.919, 33.622], ["N", 1.423, 1.646, 33.359], ["N", 4.3, 0.759, 33.517], ["N", 7.458, 10.989, 33.3], ["N", 2.169, 10.055, 33.475], ["N", 5.145, 9.037, 33.45], ["N", 8.173, 7.997, 33.347], ["N", 2.789, 7.079, 33.499], ["N", 5.898, 5.687, 33.5], ["N", 0.457, 4.976, 33.641], ["Ta", 2.364, 5.204, 34.605], ["Ta", 5.254, 4.159, 34.983], ["Ta", 0.215, 3.12, 34.644], ["Ta", 3.05, 2.018, 34.76], ["Ta", 6.088, 1.049, 34.721], ["Ta", 0.808, 0.044, 34.699], ["Ta", 3.94, 10.305, 34.688], ["Ta", 6.888, 9.445, 34.691], ["Ta", 1.584, 8.374, 34.771], ["Ta", 4.587, 7.291, 34.629], ["Ta", 7.464, 6.463, 34.731], ["Al", 7.751, 8.362, 37.006], ["Al", 3.476, 8.471, 36.93], ["Al", 7.552, 11.299, 36.994], ["Al", 3.261, 0.102, 37.05], ["Al", 7.311, 2.721, 37.08], ["Al", 3.447, 2.944, 37.202], ["Al", 7.543, 5.421, 37.153], ["Al", 3.631, 5.649, 36.999], ["Ni", 1.477, 6.721, 36.767], ["Ni", 5.703, 6.996, 36.948], ["Ni", 1.529, 10.049, 36.855], ["Ni", 5.515, 9.905, 36.87], ["Ni", 1.273, 1.503, 36.872], ["Ni", 5.254, 1.436, 37.023], ["Ni", 1.413, 4.091, 36.845], ["Ni", 5.485, 4.208, 37.455], ["Al", 1.501, 8.465, 38.963], ["Al", 5.559, 8.477, 38.977], ["Al", 1.511, 11.313, 39.006], ["Al", 5.583, 11.293, 39.021], ["Al", 1.361, 2.786, 39.042], ["Al", 5.435, 2.705, 39.21], ["Al", 1.445, 5.603, 39.003], ["Al", 5.519, 5.726, 39.179], ["Ni", 3.49, 7.072, 39.003], ["Ni", 7.587, 7.057, 39.059], ["Ni", 3.542, 9.876, 38.991], ["Ni", 7.606, 9.874, 39.012], ["Ni", 3.383, 1.36, 39.118], ["Ni", 7.466, 1.325, 39.076], ["Ni", 3.458, 4.263, 39.172], ["Ni", 7.476, 4.159, 39.174], ["Al", 3.505, 8.47, 41.061], ["Al", 7.592, 8.481, 41.078], ["Al", 3.556, 11.278, 41.086], ["Al", 7.638, 11.286, 41.08], ["Al", 3.401, 2.781, 41.129], ["Al", 7.492, 2.749, 41.13], ["Al", 3.452, 5.667, 41.117], ["Al", 7.543, 5.64, 41.116], ["Ni", 5.537, 7.102, 41.134], ["Ni", 1.438, 7.069, 41.057], ["Ni", 5.569, 9.871, 41.068], ["Ni", 1.505, 9.877, 41.088], ["Ni", 5.418, 1.301, 41.142], ["Ni", 1.377, 1.333, 41.075], ["Ni", 5.467, 4.218, 41.144], ["Ni", 1.392, 4.212, 41.059]]}, "forms_with_N_moved_into_an_interface": {"method": "A separate search moved N from the plane just beneath either Ta face into the interface, and left vacancies. An N counts as moved if it ends beyond the outer Ta plane's mean height. In 405 relaxations, the learned potentials PET-MAD-XS and PET-MAD varied how many moved, their places and the crystals' translation. r²SCAN relaxed their lowest form for 4 counts of moved N. The share between the two faces is the potentials' choice, and an energy covers both. N wasn't taken from deeper planes or dissolved in a neighbour, so a lower form may well exist, and no barrier was calculated. The single points, transmissions and partings are made as for the given form, and the last two only where this one is lower.", "r²SCAN_energy_over_the_lowest_ideal_form_on_the_relaxations'_k_points_J_m2": {"1 N at the lower face and 0 at the upper": -0.05, "2 N at the lower face and 2 at the upper": -0.22, "3 N at the lower face and 2 at the upper": -0.27, "3 N at the lower face and 3 at the upper": -0.17}, "the_lowest": {"form": "At lower NiAl | TaN, 3 N, for a plane's 11, lie 1.0 to 1.2 Å beyond the mean height of the TaN's outer Ta plane, and 1.9 to 2.0 Å from the nearest atom (Al or Ni) of the other material. At TaN | upper NiAl, 2 N, for a plane's 11, lie 1.0 to 1.1 Å beyond the mean height of the TaN's outer Ta plane, and 1.9 to 2.0 Å from the nearest atom (Al or Ni) of the other material.", "single_point_energy_over_the_given_form_J_m2": {"r²SCAN": -0.28, "PBEsol": -0.21, "RPBE": -0.25}, "specific_resistance_fOhm_m2": {"r²SCAN": 3.76, "PBEsol": 3.44, "LAK": 3.95}, "work_of_adhesion_with_the_moved_N_left_on_the_TaN_J_m2": {"lower NiAl | TaN": {"r²SCAN": 2.96, "PBEsol": 3.2, "RPBE": 2.39}, "TaN | upper NiAl": {"r²SCAN": 3.3, "PBEsol": 3.52, "RPBE": 2.71}}, "notes": ["Its work is counted to a bare face that keeps that N, whereas the given form's is counted to the ideal one. So it can be the smaller though this stack is lower, and a cut that takes the N from the TaN wasn't tried.", "The TaN's distortion and the other material's face can change too, so the changes in energy and resistance needn't be the moved N's alone."], "structure": {"about": "The relaxed slab. Its first 32 atoms and its next 32 are perfect crystal, which the lower and the upper lead continue.", "cell_A": [[8.1417, 0.0, 0.0], [0.1958, 11.368, 0.0], [0.0, 0.0, 52.0]], "atoms_A": [["Al", 2.207, 9.947, 8.53], ["Al", 6.278, 9.947, 8.53], ["Al", 2.158, 7.105, 8.53], ["Al", 6.229, 7.105, 8.53], ["Al", 2.109, 4.263, 8.53], ["Al", 6.18, 4.263, 8.53], ["Al", 2.06, 1.421, 8.53], ["Al", 6.131, 1.421, 8.53], ["Ni", 0.0, 0.0, 8.53], ["Ni", 4.071, 0.0, 8.53], ["Ni", 0.147, 8.526, 8.53], ["Ni", 4.218, 8.526, 8.53], ["Ni", 0.098, 5.684, 8.53], ["Ni", 4.169, 5.684, 8.53], ["Ni", 0.049, 2.842, 8.53], ["Ni", 4.12, 2.842, 8.53], ["Al", 0.171, 9.947, 6.5], ["Al", 4.242, 9.947, 6.5], ["Al", 0.122, 7.105, 6.5], ["Al", 4.193, 7.105, 6.5], ["Al", 0.073, 4.263, 6.5], ["Al", 4.144, 4.263, 6.5], ["Al", 0.024, 1.421, 6.5], ["Al", 4.095, 1.421, 6.5], ["Ni", 6.106, 0.0, 6.5], ["Ni", 2.035, 0.0, 6.5], ["Ni", 6.253, 8.526, 6.5], ["Ni", 2.182, 8.526, 6.5], ["Ni", 6.204, 5.684, 6.5], ["Ni", 2.133, 5.684, 6.5], ["Ni", 6.155, 2.842, 6.5], ["Ni", 2.084, 2.842, 6.5], ["Ni", 5.715, 0.787, 43.164], ["Ni", 1.644, 0.787, 43.164], ["Ni", 5.764, 3.629, 43.164], ["Ni", 1.693, 3.629, 43.164], ["Ni", 5.813, 6.471, 43.164], ["Ni", 1.742, 6.471, 43.164], ["Ni", 5.862, 9.313, 43.164], ["Ni", 1.791, 9.313, 43.164], ["Al", 3.704, 2.208, 43.164], ["Al", 7.775, 2.208, 43.164], ["Al", 3.753, 5.05, 43.164], ["Al", 7.824, 5.05, 43.164], ["Al", 3.802, 7.892, 43.164], ["Al", 7.872, 7.892, 43.164], ["Al", 3.851, 10.734, 43.164], ["Al", 7.921, 10.734, 43.164], ["Ni", 3.679, 0.787, 45.194], ["Ni", 7.75, 0.787, 45.194], ["Ni", 3.728, 3.629, 45.194], ["Ni", 7.799, 3.629, 45.194], ["Ni", 3.777, 6.471, 45.194], ["Ni", 7.848, 6.471, 45.194], ["Ni", 3.826, 9.313, 45.194], ["Ni", 7.897, 9.313, 45.194], ["Al", 1.668, 2.208, 45.194], ["Al", 5.739, 2.208, 45.194], ["Al", 1.717, 5.05, 45.194], ["Al", 5.788, 5.05, 45.194], ["Al", 1.766, 7.892, 45.194], ["Al", 5.837, 7.892, 45.194], ["Al", 1.815, 10.734, 45.194], ["Al", 5.886, 10.734, 45.194], ["Al", 8.251, 10.049, 14.649], ["Al", 4.1, 9.985, 14.669], ["Al", 8.17, 7.048, 14.723], ["Al", 4.306, 6.946, 14.63], ["Al", 0.196, 4.217, 14.717], ["Al", 4.155, 4.167, 14.44], ["Al", 0.058, 1.499, 14.515], ["Al", 4.039, 1.414, 14.438], ["Ni", 6.022, 0.107, 14.928], ["Ni", 2.013, 0.068, 14.363], ["Ni", 6.29, 8.636, 14.697], ["Ni", 2.04, 8.564, 14.783], ["Ni", 6.178, 5.25, 14.967], ["Ni", 2.223, 5.765, 14.743], ["Ni", 6.202, 2.706, 14.739], ["Ni", 2.124, 2.895, 14.293], ["Al", 6.246, 9.973, 12.67], ["Al", 2.171, 9.882, 12.579], ["Al", 6.225, 7.076, 12.678], ["Al", 2.138, 7.137, 12.665], ["Al", 6.212, 4.246, 12.654], ["Al", 2.12, 4.349, 12.507], ["Al", 6.127, 1.39, 12.618], ["Al", 2.061, 1.424, 12.424], ["Ni", 4.209, 11.305, 12.55], ["Ni", 0.008, -0.009, 12.563], ["Ni", 4.214, 8.502, 12.669], ["Ni", 8.219, 8.495, 12.698], ["Ni", 4.159, 5.712, 12.542], ["Ni", 0.09, 5.689, 12.647], ["Ni", 4.141, 2.841, 12.481], ["Ni", 0.099, 2.894, 12.572], ["Al", 4.251, 9.917, 10.562], ["Al", 8.302, 9.92, 10.575], ["Al", 4.204, 7.13, 10.565], ["Al", 8.256, 7.104, 10.597], ["Al", 4.156, 4.277, 10.524], ["Al", 0.067, 4.289, 10.555], ["Al", 4.108, 1.398, 10.523], ["Al", 0.016, 1.422, 10.543], ["Ni", 2.224, 11.319, 10.502], ["Ni", 6.317, 11.344, 10.605], ["Ni", 2.179, 8.504, 10.554], ["Ni", 6.268, 8.516, 10.585], ["Ni", 2.15, 5.734, 10.54], ["Ni", 6.19, 5.7, 10.585], ["Ni", 2.084, 2.869, 10.498], ["Ni", 6.16, 2.849, 10.598], ["Ta", 4.613, 1.667, 17.055], ["Ta", 7.617, 0.544, 17.079], ["Ta", 2.543, 10.881, 16.968], ["Ta", 5.526, 9.819, 17.073], ["Ta", 0.309, 8.722, 17.024], ["Ta", 3.227, 7.798, 17.072], ["Ta", 6.172, 6.796, 17.042], ["Ta", 0.946, 5.737, 17.011], ["Ta", 3.879, 4.729, 17.042], ["Ta", 6.829, 3.705, 17.046], ["Ta", 1.626, 2.722, 17.011], ["N", 4.28, 11.228, 18.202], ["N", 7.277, 10.185, 18.282], ["N", 2.013, 9.227, 18.255], ["N", 4.988, 8.125, 16.038], ["N", 7.864, 7.032, 18.373], ["N", 2.663, 6.053, 18.287], ["N", 5.659, 5.076, 18.329], ["N", 0.407, 4.059, 18.354], ["N", 3.377, 2.892, 15.856], ["N", 6.352, 1.959, 18.268], ["N", 1.187, 0.878, 15.971], ["Ta", 2.841, 1.3, 19.393], ["Ta", 5.823, 0.219, 19.446], ["Ta", 0.892, 10.747, 19.412], ["Ta", 3.872, 9.401, 19.406], ["Ta", 6.571, 8.471, 19.463], ["Ta", 1.507, 7.495, 19.446], ["Ta", 4.451, 6.576, 19.442], ["Ta", 7.344, 5.323, 19.697], ["Ta", 2.278, 4.227, 19.45], ["Ta", 4.949, 3.288, 19.445], ["Ta", 0.056, 2.164, 19.391], ["N", 2.66, 10.847, 20.646], ["N", 5.453, 10.017, 20.81], ["N", 0.339, 8.855, 20.578], ["N", 3.154, 7.853, 20.85], ["N", 6.142, 6.708, 20.768], ["N", 0.99, 5.808, 20.793], ["N", 3.87, 4.81, 20.808], ["N", 6.85, 3.498, 20.651], ["N", 1.602, 2.711, 20.857], ["N", 4.633, 1.48, 20.698], ["N", 7.496, 0.624, 20.811], ["Ta", 1.235, 0.852, 21.996], ["Ta", 4.131, 11.341, 22.124], ["Ta", 7.327, 10.128, 22.012], ["Ta", 1.872, 9.366, 22.079], ["Ta", 5.082, 8.197, 21.962], ["Ta", 7.761, 7.337, 22.06], ["Ta", 2.598, 6.099, 22.229], ["Ta", 5.737, 4.94, 22.002], ["Ta", 0.297, 4.124, 22.126], ["Ta", 3.522, 2.935, 21.988], ["Ta", 6.232, 2.092, 22.101], ["N", 0.691, 10.815, 23.448], ["N", 3.765, 9.466, 23.18], ["N", 6.545, 8.658, 23.481], ["N", 1.433, 7.584, 23.258], ["N", 4.45, 6.443, 23.21], ["N", 7.245, 5.662, 23.414], ["N", 2.214, 4.239, 23.233], ["N", 4.985, 3.535, 23.479], ["N", 8.098, 2.235, 23.223], ["N", 2.741, 1.474, 23.433], ["N", 5.868, 0.212, 23.146], ["Ta", 7.357, 0.754, 24.682], ["Ta", 2.626, 10.971, 24.505], ["Ta", 5.279, 10.173, 24.617], ["Ta", 0.282, 8.962, 24.473], ["Ta", 3.21, 7.84, 24.542], ["Ta", 5.927, 6.918, 24.717], ["Ta", 1.016, 5.799, 24.486], ["Ta", 3.747, 4.896, 24.704], ["Ta", 6.896, 3.754, 24.492], ["Ta", 1.463, 2.813, 24.708], ["Ta", 4.622, 1.652, 24.519], ["N", 7.155, 10.24, 25.781], ["N", 1.914, 9.367, 25.861], ["N", 4.817, 8.466, 25.928], ["N", 7.862, 7.203, 25.702], ["N", 2.464, 6.449, 26.023], ["N", 5.621, 5.037, 25.797], ["N", 0.25, 4.35, 25.952], ["N", 3.362, 3.006, 25.769], ["N", 6.14, 2.297, 25.956], ["N", 1.165, 0.924, 25.731], ["N", 3.907, 0.159, 26.025], ["Ta", 5.845, 0.416, 27.005], ["Ta", 0.589, 10.876, 27.163], ["Ta", 3.56, 9.745, 27.24], ["Ta", 6.699, 8.552, 27.115], ["Ta", 1.198, 7.76, 27.221], ["Ta", 4.411, 6.599, 27.033], ["Ta", 7.14, 5.714, 27.189], ["Ta", 2.139, 4.549, 27.002], ["Ta", 4.86, 3.575, 27.253], ["Ta", 8.04, 2.465, 27.039], ["Ta", 2.66, 1.553, 27.259], ["N", 5.429, 10.057, 28.235], ["N", 8.215, 9.258, 28.555], ["N", 3.132, 7.912, 28.292], ["N", 5.9, 7.159, 28.566], ["N", 0.86, 5.879, 28.309], ["N", 3.675, 5.115, 28.479], ["N", 6.776, 3.83, 28.275], ["N", 1.402, 3.131, 28.498], ["N", 4.554, 1.685, 28.354], ["N", 7.313, 0.905, 28.507], ["N", 2.387, 11.112, 28.433], ["Ta", 4.009, -0.002, 29.655], ["Ta", 6.891, 10.511, 29.756], ["Ta", 1.965, 9.358, 29.661], ["Ta", 4.647, 8.604, 29.717], ["Ta", 7.831, 7.373, 29.606], ["Ta", 2.388, 6.488, 29.728], ["Ta", 5.559, 5.305, 29.607], ["Ta", 0.133, 4.371, 29.775], ["Ta", 3.31, 3.22, 29.536], ["Ta", 6.105, 2.372, 29.766], ["Ta", 1.049, 1.231, 29.479], ["N", 3.51, 9.861, 31.163], ["N", 6.51, 8.713, 30.94], ["N", 1.196, 7.88, 31.089], ["N", 4.267, 6.746, 30.912], ["N", 7.146, 5.891, 31.057], ["N", 2.045, 4.678, 30.868], ["N", 4.776, 3.892, 30.984], ["N", 7.955, 2.43, 30.914], ["N", 2.681, 1.524, 30.933], ["N", 5.627, 0.593, 30.983], ["N", 0.676, 10.858, 30.872], ["Ta", 2.301, 11.189, 32.281], ["Ta", 5.394, 10.243, 32.315], ["Ta", 8.123, 9.303, 32.326], ["Ta", 2.974, 7.985, 32.341], ["Ta", 5.901, 7.154, 32.306], ["Ta", 0.863, 6.08, 32.319], ["Ta", 3.575, 5.21, 32.367], ["Ta", 6.692, 3.964, 31.999], ["Ta", 1.391, 3.118, 32.179], ["Ta", 4.491, 2.043, 32.045], ["Ta", 7.343, 0.749, 32.302], ["N", 1.859, 9.458, 33.527], ["N", 4.694, 8.522, 33.541], ["N", 7.656, 7.451, 33.494], ["N", 2.465, 6.412, 35.842], ["N", 5.483, 5.359, 33.393], ["N", 0.151, 4.303, 33.483], ["N", 3.201, 3.294, 33.39], ["N", 6.175, 2.315, 33.372], ["N", 1.004, 1.314, 33.411], ["N", 3.914, 0.334, 33.37], ["N", 7.063, 10.606, 35.735], ["Ta", 0.596, 10.909, 34.626], ["Ta", 3.559, 10.032, 34.744], ["Ta", 6.48, 8.909, 34.665], ["Ta", 1.28, 7.702, 34.656], ["Ta", 4.205, 6.772, 34.756], ["Ta", 7.161, 5.685, 34.743], ["Ta", 1.979, 4.603, 34.704], ["Ta", 4.941, 3.66, 34.667], ["Ta", 7.879, 2.547, 34.724], ["Ta", 2.716, 1.607, 34.713], ["Ta", 5.653, 0.626, 34.68], ["Al", 5.849, 2.312, 36.972], ["Al", 1.502, 2.309, 37.026], ["Al", 5.652, 5.063, 37.022], ["Al", 1.735, 5.126, 37.303], ["Al", 5.811, 7.744, 37.054], ["Al", 1.843, 7.916, 37.275], ["Al", 5.768, 10.607, 37.144], ["Al", 1.995, 10.78, 37.014], ["Ni", 7.725, 0.67, 36.954], ["Ni", 3.816, 0.825, 36.904], ["Ni", 7.832, 4.044, 36.767], ["Ni", 3.623, 3.54, 36.918], ["Ni", 7.863, 6.571, 37.072], ["Ni", 3.747, 6.469, 37.364], ["Ni", 8.006, 9.213, 36.893], ["Ni", 3.899, 9.174, 37.077], ["Al", 7.76, 2.219, 39.01], ["Al", 3.697, 2.183, 39.023], ["Al", 7.798, 5.058, 39.082], ["Al", 3.74, 4.973, 39.173], ["Al", 7.87, 7.92, 39.106], ["Al", 3.801, 7.924, 39.225], ["Al", 7.914, 10.731, 39.064], ["Al", 3.853, 10.754, 39.083], ["Ni", 1.615, 0.787, 39.065], ["Ni", 5.721, 0.82, 38.987], ["Ni", 1.692, 3.557, 39.148], ["Ni", 5.765, 3.626, 39.08], ["Ni", 1.735, 6.495, 39.22], ["Ni", 5.765, 6.438, 39.107], ["Ni", 1.798, 9.408, 39.133], ["Ni", 5.859, 9.278, 39.122], ["Al", 1.657, 2.18, 41.138], ["Al", 5.742, 2.205, 41.104], ["Al", 1.71, 5.027, 41.163], ["Al", 5.788, 5.036, 41.139], ["Al", 1.76, 7.928, 41.168], ["Al", 5.838, 7.881, 41.152], ["Al", 1.807, 10.761, 41.143], ["Al", 5.887, 10.755, 41.11], ["Ni", 3.695, 0.801, 41.115], ["Ni", 7.729, 0.794, 41.12], ["Ni", 3.716, 3.58, 41.144], ["Ni", 7.803, 3.61, 41.117], ["Ni", 3.763, 6.457, 41.175], ["Ni", 7.86, 6.467, 41.12], ["Ni", 3.84, 9.36, 41.172], ["Ni", 7.871, 9.334, 41.124]]}}}, "run_times": ["r²SCAN relaxation of a bulk crystal, in our DFT code, 2 runs (2 atoms): 6 to 10 s each on 8 vCPUs (AMD EPYC).", "r²SCAN relaxation of the bulk crystals on their common plane lattice, in our DFT code (2 atoms): 118 s on 8 vCPUs (AMD EPYC).", "search for the stack's forms with the learned potentials PET-MAD-XS and PET-MAD, 4 runs (325 atoms): 1,515 to 4,773 s each on 32 vCPUs (AMD EPYC, Intel Xeon).", "r²SCAN relaxation of the stack, in our DFT code, 5 runs (321 to 325 atoms): 176 to 229 s each on one H200.", "r²SCAN single point of a strained bulk crystal, in our DFT code (2 atoms): 87 s on 8 vCPUs (AMD EPYC).", "r²SCAN single point, in our DFT code, 4 runs (80 to 325 atoms): 44 to 320 s each on one H200.", "r²SCAN relaxation of one of the parted halves, in our DFT code, 2 runs (80 to 245 atoms): 18 to 82 s each on one H200.", "PBEsol relaxation of a bulk crystal, in our DFT code (2 atoms): 7 s on 16 vCPUs (AMD EPYC).", "PBEsol single point, in our DFT code, 3 runs (80 to 325 atoms): 22 to 159 s each on one H200.", "RPBE relaxation of a bulk crystal, in our DFT code (2 atoms): 10 s on 16 vCPUs (AMD EPYC).", "RPBE single point, in our DFT code, 3 runs (80 to 325 atoms): 23 to 165 s each on one H200.", "r²SCAN transmission in our DFT code, 2 runs (485 atoms): 243 to 246 s each on one H200.", "PBEsol transmission in our DFT code (485 atoms): 223 s on one H200.", "LAK transmission in our DFT code (485 atoms): 436 s on one H200.", "search for forms with N moved into an interface with the learned potentials PET-MAD-XS and PET-MAD (325 atoms): 1,979 s on 32 vCPUs (Intel Xeon).", "r²SCAN relaxation of the stack, in our DFT code, 4 runs (325 atoms): 109 to 369 s each on one H100.", "r²SCAN single point, in our DFT code, 3 runs (245 to 325 atoms): 308 to 456 s each on one H100.", "PBEsol single point, in our DFT code, 3 runs (245 to 325 atoms): 155 to 164 s each on one H100.", "RPBE single point, in our DFT code, 3 runs (245 to 325 atoms): 176 to 191 s each on one H100.", "r²SCAN relaxation of one of the parted halves, in our DFT code, 4 runs (80 to 245 atoms): 11 to 77 s each on one H100.", "r²SCAN single point, in our DFT code, 2 runs (80 atoms): 1,825 to 2,358 s each on 16 vCPUs (Intel Xeon).", "PBEsol single point, in our DFT code, 2 runs (80 atoms): 788 to 877 s each on 16 vCPUs (Intel Xeon).", "RPBE single point, in our DFT code, 2 runs (80 atoms): 1,100 to 1,192 s each on 16 vCPUs (Intel Xeon).", "r²SCAN transmission in our DFT code (485 atoms): 277 s on one H100.", "PBEsol transmission in our DFT code (485 atoms): 232 s on one H100.", "LAK transmission in our DFT code (485 atoms): 419 s on one H100."]}